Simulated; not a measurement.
{"material": "amorphous Y₀.₈Si₀.₂O₁.₆ on monolayer MoSe₂", "family": "amorphous insulators on monolayer channels", "design": {"channel": "MoSe2", "host": "Y", "guest": "Si", "share": 0.2, "nitrogen": 0}, "what": "one periodic stack of amorphous Y₀.₈Si₀.₂O₁.₆ and monolayer MoSe₂, with two interfaces", "formula": "Mo12Y36H8O76Se24Si9", "method": "A stack is periodic, with one perfect trigonal prismatic sheet of 12 formula units between the two faces of a film of the insulator. The film was melted and quenched alone by the learned potential PET-MAD, with every mass set to 25 u, and four hydrogens on each face, which extra anions balance (two H₂O in an oxide). Restraints kept it within 21 Å, the anions apart, and each hydrogen on an anion near its face. That potential, with D3's dispersion, laid the sheet on the film and set the stack's height. Then r²SCAN+rVV10 relaxed its atoms for up to about eight steps at Γ, and r²SCAN at one other k-point lined up the sheet and the film's middle by the potentials at their atoms. The insulator's edges are medians over 6 cells of the glass alone, which PET-MAD quenched and r²SCAN relaxed. They are from PBE0 with 1/ε∞ of exact exchange, in one snapshot of PET-MAD's zero-point and 300 K vibrations. The sheet is cut from the 2H crystal, as r²SCAN+rVV10 relaxes that. Its edges are the free sheet's in HSE06, each moved as spin–orbit coupling moves r²SCAN's. The code is our DFT code, but for the crystal, the spin–orbit shifts and the glass's ε∞, which are VASP's.", "check_against_measurements": {"summary": "This method failed its check, against 20 barriers for holes by photoemission on MoS₂ and WS₂ of one or more layers. A change of insulator was 1.31 eV off (root mean square), where 0.5 was allowed and predicting no change gives 1.28. The values were 1.0 eV off, and the worst, one each of TiO₂ and ZnO, 2.5 eV. Three changes of channel on silica were 0.95 eV off, against 0.57. Six conduction edges by internal photoemission were from 0.4 eV too low to 1.4 eV too high. These figures are from before hydrogen was tethered to the anions in the melt. The channel's gap, which the barrier for electrons subtracts, is unchecked, as are the density, the permittivity and the bonds.", "properties": {}}, "caveats": ["The barriers rest on the dipoles of the film's faces, which the potential and the assumed amount of hydrogen set, and the standard errors leave that out. The potential feels no long-range field, and nothing keeps a film unpolarised. So a stack's barriers are for the film's middle, between faces whose own can differ by 2 eV. An insulator that is grown on a sheet may meet it quite differently, and its screening of the sheet's gap isn't included.", "A stack has a gap if r²SCAN gives it over 0.3 eV at its one k-point. The others are averaged in, and the mean is unsound if they are the majority.", "By our own rule, a cell is partly crystallised if its cations' strongest Bragg peak is over half a perfect crystal's. Glassy ones have 0.15 to 0.4 of it, and some lie between.", "The hybrid's gaps of these glasses can miss those of real films by about 2 eV either way. Silica's is 9.9 eV against a measured 8.9 (Afanas'ev and Stesmans, 2000).", "The quick quench leaves defects in some films, such as molecules of water, or silicon with under four anions."], "this_stack": {"electron_barrier_ev": 3.412, "hole_barrier_ev": 1.058, "r2scan_gap_at_one_k_point_ev": 1.726}, "mean_of_all_stacks": {"electron_barrier_ev": 2.972, "hole_barrier_ev": 1.5, "percent_with_a_gap": 100.0}, "partly_crystallised": false, "strongest_bragg_peak_of_the_cations": 0.287, "closest_pair_across_without_hydrogen": {"atoms": "Se–O", "angstrom": 3.08}, "hydrogens_on_no_anion": 0, "oxygens_with_two_or_more_hydrogens": 0, "silicons_with_under_four_anions": 0, "quench_ps": 14.4, "structure_from_learned_potential": {"lattice_angstrom": [[11.46, 0.0, 0.0], [-5.73, 9.924, 0.0], [0.0, 0.0, 25.069]], "sites_fractional": [["Mo", 0.1784, 0.6556, 0.0497], ["Se", 0.8463, 0.3223, 0.9829], ["Se", 0.8448, 0.3228, 0.1159], ["Mo", 0.3456, 0.9872, 0.0497], ["Se", 0.0119, 0.656, 0.9836], ["Se", 0.0103, 0.6546, 0.1153], ["Mo", 0.1766, 0.1543, 0.0498], ["Se", 0.8449, 0.8228, 0.9836], ["Se", 0.8434, 0.8207, 0.1157], ["Mo", 0.3441, 0.4908, 0.0493], ["Se", 0.0108, 0.1564, 0.9847], ["Se", 0.012, 0.1562, 0.1163], ["Mo", 0.5111, 0.822, 0.0497], ["Se", 0.1775, 0.4896, 0.9834], ["Se", 0.1788, 0.4901, 0.116], ["Mo", 0.5131, 0.3217, 0.048], ["Se", 0.1795, 0.9882, 0.9845], ["Se", 0.1784, 0.9887, 0.1159], ["Mo", 0.6772, 0.6555, 0.049], ["Se", 0.3416, 0.3215, 0.9841], ["Se", 0.3471, 0.3226, 0.1131], ["Mo", 0.8448, 0.989, 0.0501], ["Se", 0.5108, 0.6563, 0.9831], ["Se", 0.5112, 0.6551, 0.1155], ["Mo", 0.6807, 0.156, 0.0492], ["Se", 0.345, 0.8216, 0.9831], ["Se", 0.3447, 0.8214, 0.1162], ["Mo", 0.8454, 0.4879, 0.0492], ["Se", 0.5115, 0.1526, 0.9831], ["Se", 0.5134, 0.1557, 0.1137], ["Mo", 0.0108, 0.8214, 0.0498], ["Se", 0.6802, 0.4907, 0.9827], ["Se", 0.6772, 0.4879, 0.1148], ["Mo", 0.0117, 0.3235, 0.0502], ["Se", 0.6787, 0.9879, 0.9837], ["Se", 0.6782, 0.9891, 0.1157], ["Y", 0.4243, 0.8262, 0.4093], ["O", 0.155, 0.9509, 0.3984], ["O", 0.8427, 0.1321, 0.7553], ["Y", 0.6585, 0.5825, 0.7058], ["Y", 0.5318, 0.2327, 0.7285], ["O", 0.5016, 0.2861, 0.3413], ["Y", 0.4455, 0.9419, 0.7999], ["Si", 0.0813, 0.5068, 0.6024], ["O", 0.0758, 0.2149, 0.2916], ["O", 0.9632, 0.6136, 0.3391], ["Y", 0.8557, 0.1377, 0.5618], ["O", 0.2807, 0.7386, 0.7558], ["Y", 0.1906, 0.0304, 0.7151], ["O", 0.7013, 0.6572, 0.4871], ["O", 0.8073, 0.3295, 0.3297], ["O", 0.6059, 0.4271, 0.7671], ["Y", 0.9379, 0.575, 0.491], ["O", 0.9642, 0.2224, 0.4875], ["O", 0.7275, 0.7801, 0.6567], ["O", 0.2815, 0.376, 0.2259], ["O", 0.4484, 0.223, 0.2309], ["O", 0.9432, 0.2219, 0.3824], ["O", 0.9862, 0.2504, 0.8522], ["O", 0.1384, 0.4732, 0.2738], ["Y", 0.6912, 0.7577, 0.3259], ["O", 0.6093, 0.1592, 0.7944], ["O", 0.7868, 0.5126, 0.5503], ["O", 0.6461, 0.9902, 0.5069], ["O", 0.5942, 0.482, 0.6263], ["O", 0.9728, 0.4327, 0.436], ["O", 0.9177, 0.8852, 0.3265], ["O", 0.2117, 0.1389, 0.7884], ["O", 0.5195, 0.7529, 0.2928], ["O", 0.7184, 0.226, 0.5396], ["O", 0.7415, 0.1937, 0.4386], ["Si", 0.6393, 0.1252, 0.491], ["Y", 0.4684, 0.3963, 0.2771], ["O", 0.4878, 0.3169, 0.8756], ["O", 0.8022, 0.9185, 0.8186], ["Y", 0.9966, 0.0932, 0.7999], ["O", 0.6395, 0.7125, 0.7661], ["O", 0.0648, 0.0412, 0.8774], ["O", 0.4815, 0.702, 0.4556], ["O", 0.1133, 0.8109, 0.6998], ["Y", 0.3267, 0.6451, 0.5266], ["O", 0.3175, 0.429, 0.3217], ["O", 0.6151, 0.5976, 0.389], ["Y", 0.7423, 0.9216, 0.7226], ["Si", 0.0859, 0.9358, 0.4579], ["O", 0.7573, 0.4972, 0.431], ["Y", 0.0523, 0.0942, 0.3645], ["Y", 0.9509, 0.9525, 0.6227], ["O", 0.6814, 0.2751, 0.6694], ["O", 0.9378, 0.7479, 0.6167], ["O", 0.2663, 0.846, 0.2891], ["O", 0.4365, 0.1394, 0.5878], ["O", 0.3129, 0.8055, 0.4797], ["Y", 0.3851, 0.465, 0.6246], ["Y", 0.7392, 0.4697, 0.3434], ["O", 0.0652, 0.6068, 0.6472], ["Y", 0.3176, 0.6858, 0.2868], ["O", 0.7792, 0.0493, 0.643], ["Y", 0.7238, 0.6598, 0.575], ["Y", 0.1657, 0.231, 0.5058], ["Y", 0.3191, 0.8297, 0.6769], ["O", 0.4893, 0.0333, 0.3701], ["O", 0.9482, 0.3986, 0.7463], ["Y", 0.3962, 0.1893, 0.4193], ["Y", 0.716, 0.8538, 0.4675], ["O", 0.0919, 0.571, 0.5439], ["Y", 0.7062, 0.1106, 0.3499], ["O", 0.4915, 0.1035, 0.4799], ["O", 0.6643, 0.5624, 0.285], ["O", 0.6099, 0.0779, 0.2684], ["Y", 0.6814, 0.4923, 0.8439], ["O", 0.3126, 0.2774, 0.5757], ["Y", 0.6437, 0.3306, 0.5913], ["Si", 0.3204, 0.1653, 0.6128], ["O", 0.5035, 0.6505, 0.576], ["Si", 0.6635, 0.7776, 0.8271], ["Y", 0.4154, 0.065, 0.2938], ["O", 0.2603, 0.4483, 0.4891], ["O", 0.2342, 0.2424, 0.4151], ["O", 0.3212, 0.9629, 0.8533], ["O", 0.4964, 0.4017, 0.455], ["O", 0.8707, 0.4896, 0.8341], ["O", 0.4341, 0.5266, 0.7044], ["O", 0.2174, 0.0547, 0.4918], ["O", 0.3786, 0.0118, 0.7256], ["Y", 0.2836, 0.1174, 0.8639], ["Y", 0.5925, 0.8514, 0.6103], ["O", 0.9799, 0.9986, 0.7124], ["Y", 0.8539, 0.2537, 0.6838], ["O", 0.9697, 0.9777, 0.4492], ["O", 0.3886, 0.8404, 0.5919], ["Y", 0.0491, 0.5924, 0.7749], ["Si", 0.6423, 0.5359, 0.4441], ["Si", 0.9873, 0.6921, 0.6658], ["O", 0.0339, 0.1326, 0.5756], ["O", 0.6816, 0.9161, 0.3862], ["O", 0.6677, 0.6696, 0.8666], ["Y", 0.0759, 0.8295, 0.3257], ["O", 0.9608, 0.3512, 0.6094], ["O", 0.1976, 0.5197, 0.8059], ["Y", 0.0192, 0.462, 0.3481], ["O", 0.5324, 0.8023, 0.8282], ["O", 0.5197, 0.8424, 0.698], ["O", 0.3576, 0.2249, 0.6739], ["O", 0.2097, 0.0663, 0.3042], ["O", 0.8742, 0.6082, 0.7102], ["Si", 0.1891, 0.3645, 0.2803], ["Y", 0.8262, 0.2783, 0.8129], ["O", 0.7822, 0.8863, 0.5563], ["O", 0.1856, 0.017, 0.6202], ["Y", 0.3169, 0.948, 0.5346], ["Y", 0.4012, 0.6395, 0.7631], ["O", 0.229, 0.524, 0.6123], ["Si", 0.912, 0.2721, 0.4387], ["Y", 0.3631, 0.4903, 0.4142], ["O", 0.2711, 0.6328, 0.3704], ["O", 0.0388, 0.7947, 0.487], ["H", 0.6619, 0.136, 0.2396], ["H", 0.1885, 0.1031, 0.2735], ["H", 0.4631, 0.2148, 0.1937], ["H", 0.236, 0.323, 0.1949], ["H", 0.4822, 0.3426, 0.9118], ["H", 0.153, 0.4317, 0.8223], ["H", 0.0093, 0.246, 0.8887], ["H", 0.9946, 0.9746, 0.8994]]}, "structure_after_r2scan": {"lattice_angstrom": [[11.46, 0.0, 0.0], [-5.73, 9.924, 0.0], [0.0, 0.0, 25.069]], "sites_fractional": [["Mo", 0.1613, 0.6194, 0.0509], ["Se", 0.8289, 0.2861, 0.9844], ["Se", 0.8272, 0.2859, 0.1173], ["Mo", 0.3287, 0.9522, 0.051], ["Se", 0.9952, 0.6196, 0.9843], ["Se", 0.9944, 0.6187, 0.1173], ["Mo", 0.1587, 0.1169, 0.0512], ["Se", 0.8284, 0.7867, 0.9845], ["Se", 0.8269, 0.7846, 0.1173], ["Mo", 0.3274, 0.4533, 0.0506], ["Se", 0.9929, 0.1199, 0.9858], ["Se", 0.9939, 0.119, 0.118], ["Mo", 0.4945, 0.7853, 0.0508], ["Se", 0.1607, 0.453, 0.9844], ["Se", 0.1623, 0.4537, 0.1175], ["Mo", 0.4955, 0.2852, 0.0497], ["Se", 0.1622, 0.9518, 0.9851], ["Se", 0.1612, 0.9516, 0.1176], ["Mo", 0.6607, 0.6193, 0.0503], ["Se", 0.3244, 0.2833, 0.9851], ["Se", 0.3282, 0.2847, 0.1152], ["Mo", 0.8272, 0.9521, 0.0514], ["Se", 0.4939, 0.6193, 0.9839], ["Se", 0.4944, 0.6185, 0.1172], ["Mo", 0.6616, 0.1186, 0.0504], ["Se", 0.3282, 0.786, 0.9843], ["Se", 0.3283, 0.7855, 0.1175], ["Mo", 0.8286, 0.4529, 0.0506], ["Se", 0.4947, 0.1179, 0.9837], ["Se", 0.4961, 0.1194, 0.1165], ["Mo", 0.9944, 0.7852, 0.0511], ["Se", 0.6627, 0.4536, 0.984], ["Se", 0.661, 0.4525, 0.1164], ["Mo", 0.995, 0.2868, 0.0516], ["Se", 0.6614, 0.9514, 0.9842], ["Se", 0.6605, 0.9521, 0.1174], ["Y", 0.4329, 0.8489, 0.4144], ["O", 0.1624, 0.9653, 0.3979], ["O", 0.8421, 0.1353, 0.7571], ["Y", 0.66, 0.5901, 0.7048], ["Y", 0.5344, 0.2395, 0.7277], ["O", 0.514, 0.3078, 0.3421], ["Y", 0.448, 0.9489, 0.7994], ["Si", 0.0807, 0.515, 0.6023], ["O", 0.082, 0.2342, 0.2903], ["O", 0.9822, 0.6241, 0.3386], ["Y", 0.8516, 0.1391, 0.5601], ["O", 0.2811, 0.7459, 0.7568], ["Y", 0.1932, 0.0397, 0.7145], ["O", 0.7062, 0.6698, 0.4859], ["O", 0.8211, 0.3384, 0.3243], ["O", 0.6077, 0.4338, 0.7656], ["Y", 0.9426, 0.5859, 0.4895], ["O", 0.9651, 0.2361, 0.4879], ["O", 0.729, 0.7875, 0.657], ["O", 0.2981, 0.3893, 0.2268], ["O", 0.4648, 0.2575, 0.233], ["O", 0.9461, 0.2283, 0.3825], ["O", 0.9862, 0.254, 0.8532], ["O", 0.1637, 0.4975, 0.2724], ["Y", 0.7052, 0.7696, 0.3233], ["O", 0.6091, 0.17, 0.7964], ["O", 0.7904, 0.5229, 0.5492], ["O", 0.6468, 0.0014, 0.4983], ["O", 0.5971, 0.4889, 0.6258], ["O", 0.98, 0.4454, 0.4327], ["O", 0.9308, 0.898, 0.3253], ["O", 0.2122, 0.1441, 0.7888], ["O", 0.5253, 0.7096, 0.2781], ["O", 0.7184, 0.2324, 0.538], ["O", 0.7461, 0.2128, 0.4357], ["Si", 0.6422, 0.139, 0.4873], ["Y", 0.4912, 0.4362, 0.2814], ["O", 0.4784, 0.3322, 0.8762], ["O", 0.8064, 0.9194, 0.8204], ["Y", 0.9974, 0.0971, 0.8008], ["O", 0.6406, 0.7171, 0.7669], ["O", 0.0684, 0.0436, 0.8788], ["O", 0.4875, 0.7187, 0.4585], ["O", 0.1148, 0.8201, 0.6999], ["Y", 0.3285, 0.6555, 0.528], ["O", 0.3212, 0.4353, 0.3257], ["O", 0.6165, 0.6124, 0.3881], ["Y", 0.7435, 0.9265, 0.7236], ["Si", 0.0895, 0.9476, 0.457], ["O", 0.764, 0.5124, 0.4293], ["Y", 0.0618, 0.1075, 0.3635], ["Y", 0.9508, 0.9615, 0.6228], ["O", 0.6852, 0.2777, 0.6701], ["O", 0.9373, 0.756, 0.6173], ["O", 0.2827, 0.8657, 0.2892], ["O", 0.4433, 0.1559, 0.5876], ["O", 0.3118, 0.8157, 0.4826], ["Y", 0.386, 0.4728, 0.6244], ["Y", 0.7575, 0.4795, 0.3428], ["O", 0.0661, 0.6157, 0.6475], ["Y", 0.3417, 0.7053, 0.2877], ["O", 0.7828, 0.0542, 0.6436], ["Y", 0.7238, 0.6677, 0.5738], ["Y", 0.1669, 0.2426, 0.5054], ["Y", 0.3193, 0.8364, 0.6774], ["O", 0.4997, 0.0507, 0.3686], ["O", 0.9499, 0.4023, 0.7466], ["Y", 0.4018, 0.2075, 0.4188], ["Y", 0.7185, 0.8632, 0.4648], ["O", 0.0931, 0.5804, 0.544], ["Y", 0.7128, 0.1206, 0.3483], ["O", 0.4925, 0.114, 0.4775], ["O", 0.6974, 0.5814, 0.2861], ["O", 0.6102, 0.0786, 0.267], ["Y", 0.6806, 0.4941, 0.8423], ["O", 0.3101, 0.2856, 0.576], ["Y", 0.6546, 0.342, 0.5919], ["Si", 0.3236, 0.1763, 0.6125], ["O", 0.5048, 0.6578, 0.5771], ["Si", 0.6645, 0.7811, 0.8279], ["Y", 0.4264, 0.0882, 0.2937], ["O", 0.2642, 0.4609, 0.4896], ["O", 0.2373, 0.2539, 0.4157], ["O", 0.3269, 0.9716, 0.8544], ["O", 0.5028, 0.4162, 0.4547], ["O", 0.8708, 0.4933, 0.8338], ["O", 0.4369, 0.5368, 0.7038], ["O", 0.2181, 0.0639, 0.4926], ["O", 0.3805, 0.0194, 0.7261], ["Y", 0.2861, 0.1234, 0.8637], ["Y", 0.592, 0.8562, 0.6124], ["O", 0.9821, 0.0071, 0.7131], ["Y", 0.8588, 0.2578, 0.6838], ["O", 0.9744, 0.991, 0.4474], ["O", 0.3932, 0.8523, 0.5933], ["Y", 0.05, 0.5975, 0.774], ["Si", 0.6476, 0.5496, 0.4422], ["Si", 0.9885, 0.701, 0.6661], ["O", 0.032, 0.1395, 0.5751], ["O", 0.6788, 0.92, 0.3804], ["O", 0.6638, 0.6693, 0.8672], ["Y", 0.0886, 0.8408, 0.3251], ["O", 0.9572, 0.3604, 0.6089], ["O", 0.1984, 0.5249, 0.8062], ["Y", 0.0306, 0.4668, 0.3447], ["O", 0.5364, 0.8105, 0.8286], ["O", 0.5203, 0.8493, 0.7003], ["O", 0.3593, 0.2346, 0.6741], ["O", 0.2185, 0.0816, 0.3037], ["O", 0.8763, 0.6156, 0.7108], ["Si", 0.2042, 0.3806, 0.28], ["Y", 0.8271, 0.2829, 0.8128], ["O", 0.779, 0.8975, 0.5556], ["O", 0.1904, 0.0259, 0.6196], ["Y", 0.3225, 0.9631, 0.5361], ["Y", 0.4025, 0.6463, 0.7631], ["O", 0.2278, 0.5309, 0.6132], ["Si", 0.9161, 0.2843, 0.4375], ["Y", 0.3717, 0.5111, 0.4151], ["O", 0.3011, 0.6577, 0.3708], ["O", 0.037, 0.8032, 0.4842], ["H", 0.6656, 0.1291, 0.2371], ["H", 0.1948, 0.1178, 0.2735], ["H", 0.5045, 0.2631, 0.1987], ["H", 0.2626, 0.3125, 0.2035], ["H", 0.4504, 0.388, 0.8947], ["H", 0.1521, 0.4357, 0.8214], ["H", 0.0138, 0.2565, 0.8895], ["H", 0.9951, 0.9677, 0.8962]]}, "definitions": "The barrier for holes is the channel's valence edge less the insulator's, and that for electrons is the insulator's conduction edge less the channel's. By our own rule, the glass's valence edge passes over one filled level for every 20 anions, which in oxides usually puts it 0.2 to 0.7 eV under the highest, and with nitrogen can put it further. Its conduction edge passes over up to as many empty levels that are spread over fewer than ten atoms.", "run_times": ["r²SCAN and HSE06 on the channel in our DFT code, 2 runs (3 to 12 atoms): 10 to 58 s each on 16 vCPUs (AMD EPYC).", "melt, quench and vibrations of the glass with PET-MAD, 6 runs (104 atoms): 2,905 to 3,006 s each on 4 vCPUs (AMD EPYC).", "r²SCAN relaxation of the glass in our DFT code, 6 runs (104 atoms): 149 to 583 s each on 16 vCPUs (AMD EPYC, Intel Xeon).", "levels of the glass in our DFT code, once with HSE06 and twice with dielectric-dependent PBE0, 6 runs (104 atoms): 224 to 432 s each on 16 vCPUs (AMD EPYC, Intel Xeon).", "melt and quench of the film with PET-MAD, 16 runs (129 atoms): 1,687 to 2,812 s each on 4 vCPUs (AMD EPYC).", "relaxation of the sheet on the film with PET-MAD and D3, 16 runs (165 atoms): 258 to 658 s each on 4 vCPUs (AMD EPYC, Intel Xeon).", "r²SCAN+rVV10 relaxation of the stack in our DFT code, 16 runs (165 atoms): 58 to 245 s each on 16 vCPUs (AMD EPYC, Intel Xeon)."]}